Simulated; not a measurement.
{"formula": "K4Sn3Se8", "space_group": "Ccce", "property": "Mössbauer parameters", "of": {"nucleus": "119Sn"}, "method": {"name": "r²SCAN+rVV10", "program": "dft", "known_error": "In our tests its isomer shifts missed 27 measured ones by 0.12 mm/s on average, and its splittings were typically a quarter off, and too large for tin(II)."}, "notes": ["The parameters are for atoms at rest. Velocities are for the γ ray of 23.87 keV. The splitting has the sign of eQVzz, for the excited level's tabulated quadrupole moment Q of −132 mb (Stone, IAEA, INDC(NDS)-0833, 2021). A site's number counts its element's sites in the structure's order.", "The isomer shift is against CaSnO₃ or SnO₂, from the density at the nucleus by a straight line that is fitted to the measured shifts of 27 sites. How well it ranks similar crystals hasn't been tested.", "Spin–orbit coupling is left out, which can move the gradients at and beside Sn. In our tests it moved some heavy elements' by next to nothing, and Bi's in Bi₂Se₃ by over half.", "Where the asymmetry is near 1, the signs and Vzz's axis say little.", "The remaining notes are on the crystal's structure and ground state.", "The gap in r²SCAN+rVV10 is typically 20 to 30% too narrow, by our tests."], "structure": {"origin_choice": 2, "cell": {"a": 8.174, "b": 27.846, "c": 8.147}, "sites": [["K", "8f", 0, 0.5165, 0.25], ["K", "8f", 0, 0.6435, 0.25], ["Sn", "4a", 0, 0.25, 0.25], ["Sn", "8f", 0, 0.1235, 0.25], ["Se", "16i", 0.1649, 0.1892, 0.0853], ["Se", "16i", 0.1831, 0.0763, 0.4335]], "relaxed_in": "r²SCAN+rVV10", "starting_structure": "a calculated one from the Materials Project"}, "values": {"sites": {"Sn1": {"isomer_shift_mm_per_s": 1.64, "quadrupole_splitting_mm_per_s": 0.41, "Vzz_1e21_V_per_m2": -4.98, "asymmetry": 0.04, "Vzz_axis": "along b"}, "Sn2": {"isomer_shift_mm_per_s": 1.59, "quadrupole_splitting_mm_per_s": -1.24, "Vzz_1e21_V_per_m2": 13.6, "asymmetry": 0.81, "Vzz_axis": "at 90° to its shortest bond (to Se)"}}, "mean_isomer_shift_mm_per_s": 1.61}, "ground_state": {"method": "r²SCAN+rVV10", "program": "dft", "energy_above_hull_meV_per_atom": 0, "magnetic_order": "none"}, "notes_on_the_results": {"notes": ["By Löwdin's projections, Sn1's valence shell holds 1.28 s and 2.04 p electrons, of which the p orbital along the axis of Vzz holds 0.68 electrons, and the two across it 0.68 each on average; Sn2's valence shell holds 1.25 s and 2.07 p electrons, of which the p orbital along the axis of Vzz holds 0.65 electrons, and the two across it 0.71 each on average. These counts move charge from anions to cations, so they compare only between sites with like neighbours, and to about 0.03 electron. In our tests an imbalance of under 0.2 electron followed the gradient poorly. In a few test crystals an s electron was worth about +3.6 mm/s of shift, and a p electron −0.4."]}, "run_times": {"this_property": ["r²SCAN+rVV10 single point with electric field gradients (30 atoms, 48 k-points): 28 s on 16 vCPUs (AMD EPYC).", "r²SCAN+rVV10 single point (30 atoms, 48 k-points): 42 s on 16 vCPUs (AMD EPYC).", "Together these used 19 vCPU-minutes."]}}